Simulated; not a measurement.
{"formula": "Fe2Co8Rh", "space_group": "C2/m", "property": "orbital make-up of the electronic states", "method": {"name": "r²SCAN, with Löwdin's projections of the states", "program": "our DFT code", "known_error": "In our tests on 61 crystals, our DFT code and VASP agreed within 0.05 eV on a centre and 1 point on a share nine times in ten, but another choice of orbitals often changes a share by 10 to 60% of itself, and typically moves a centre by 0.1 eV, or by 0.3 for an early metal's d and 0.7 for a metal's p."}, "notes": ["Our DFT code projects the states on free atoms' orbitals, made orthogonal by Löwdin's method, and our own script averages over energy, so counts and shares are approximate.", "A shell's centre is the mean energy of the middle 80% of its filled states, over all its element's atoms, and its marks are the means around their 10% and 90% points. Its count includes its share of the bonds, so a formally empty shell has one too.", "Energies are from the Fermi level, and states are counted down to −12 eV. A shell may have gaps between its marks, so its centre is a mean and needn't be a level. Weight in a distant band can pull a mark far out, and the centre too.", "Densities of states are of both spins, and are converged to about 5%, except beside narrow peaks and in dips. Those at the Fermi level are averaged over about 0.1 eV, so beside a steep edge they take in its tail.", "The rest of the states lies in shells that aren't named, such as most elements' outer s, or in no orbital, as between the atoms. Most metals' empty p shells aren't projected on, so their neighbours' counts and shares take in part of that weight.", "The remaining notes are on the crystal's structure and ground state.", "r²SCAN puts the magnetic metals Cr, Fe and Co too low in energy beside many of their compounds, so one that has been made can seem unstable, most of all where that element is among its competing phases.", "r²SCAN can give a metal moments that are too large, or that the real one lacks, and can choose the wrong order."], "caution": "The crystal's structure or ground state is in some doubt; see the notes after the results.", "structure": {"cell": {"a": 16.439, "b": 2.548, "c": 6.184, "beta": 104.42}, "sites": [["Fe", "4i", 0.2756, 0, 0.192], ["Co", "4i", 0.0896, 0, 0.7198], ["Co", "4i", 0.1808, 0, 0.4447], ["Co", "4i", 0.3606, 0, 0.9117], ["Co", "4i", 0.4526, 0, 0.6305], ["Rh", "2a", 0, 0, 0]], "relaxed_in": "r²SCAN", "starting_structure": "a calculated one from the Alexandria database"}, "values": {"filled_shells": {"Fe 3d": {"electrons_per_atom": 6.7, "centre_eV": -2.96, "lower_mark_eV": -5.1, "upper_mark_eV": -1.0}, "Co 3d": {"electrons_per_atom": 7.7, "centre_eV": -2.8, "lower_mark_eV": -4.9, "upper_mark_eV": -0.9}, "Rh 4d": {"electrons_per_atom": 8.4, "centre_eV": -3.38, "lower_mark_eV": -5.7, "upper_mark_eV": -1.0}}, "states_at_the_fermi_level_per_eV_per_atom": 0.72, "mean_states_per_eV_per_atom_in_ranges_from_the_fermi_level": {"−1.5 to 0 eV": 1.07, "−0.3 to 0 eV": 0.79, "0 to 0.3 eV": 0.7, "0 to 1.5 eV": 1.03}, "shares_at_the_fermi_level_percent": {"Co 3d": 65, "Fe 3d": 14, "Rh 4d": 8, "the rest": 13}, "states_at_the_fermi_level_per_eV_per_atom_of_its_element": {"Fe 3d": 0.56, "Co 3d": 0.64, "Rh 4d": 0.62}}, "ground_state": {"method": "r²SCAN", "program": "our DFT code", "energy_above_hull_meV_per_atom": 99, "magnetic_order": "ferromagnetic"}, "notes_on_the_results": {"notes": ["Within 1.5 eV of the Fermi level the density of states, per eV and atom and averaged over about 0.1 eV, is highest (1.79) at the lower end of that range. Within 1.5 eV of the Fermi level it is lowest (0.70) at +0.10 eV.", "The remaining notes are on the crystal's structure and ground state.", "The ground state leaves out spin–orbit coupling, which is strong on Rh, and can change or remove the moments, and with them the order and any gap."]}, "run_times": {"this_property": ["Our DFT code, r²SCAN single point with density of states (11 atoms, 1,176 k-points, 7,436-point k-mesh for the density of states, spin-polarised): 4.2 min on 16 vCPUs (AMD EPYC)."]}}